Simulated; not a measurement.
{"formula": "Ba3Ac2UAs6", "space_group": "C2/m", "property": "relaxed structure and formation energy", "method": {"name": "r²SCAN+rVV10", "program": "dft", "known_error": "On compounds of Pa to Cm in our tests, with or without rVV10, it missed over 50 measured formation enthalpies by 0.07 to 0.08 eV per atom and 147 volumes by 2.2% on average."}, "notes": ["A learned potential took the relaxation's first steps, and DFT finished it. No distortion of lower symmetry was looked for, except any that an order of spins or orbitals brings, so the crystal may be unstable against one.", "The values with spin–orbit coupling rest on a further run, with no atom moved. All the others leave it out. With Pa to Cm we haven't tested the coupling's effect on the formation energy against measurement, and it can differ much between functionals and between programs.", "The hull is built from a list of measured and predicted phases of these elements, in the same method. Most of those were relaxed by a learned potential and then loosely by DFT, which in a few left the potential's cell as it was.", "In our tests the cohesive energies of Th to Cm missed by up to 1 eV per atom.", "A label such as Ba1 counts that element's sites, in the structure's order.", "The formation energy is relative to bcc Ba, fcc Ac, α-U and grey As.", "Our list of phases has no other structure of this formula, so none was compared.", "Actinium and uranium have no stable isotopes, so this crystal is radioactive.", "With spin–orbit coupling a gap in r²SCAN+rVV10 is usually too narrow, so it needn't be nearer the real one than the gap without."], "caution": "Some of these results are doubtful; see the notes after them.", "structure": {"cell": {"a": 7.768, "b": 13.432, "c": 7.946, "beta": 109.08}, "sites": [["Ba", "2a", 0, 0, 0], ["Ba", "4g", 0, 0.329, 0], ["Ac", "4h", 0, 0.1659, 0.5], ["U", "2d", 0, 0.5, 0.5], ["As", "4i", 0.2746, 0, 0.7149], ["As", "8j", 0.2209, 0.3503, 0.7143]], "relaxed_in": "r²SCAN+rVV10", "before_relaxation": {"source": "a calculated one from the Alexandria database", "space_group": "C2/m", "cell": {"a": 7.829, "b": 13.545, "c": 8.002, "beta": 109.14}, "sites": [["Ba", "2a", 0, 0, 0], ["Ba", "4g", 0, 0.3295, 0], ["Ac", "4h", 0, 0.166, 0.5], ["U", "2d", 0, 0.5, 0.5], ["As", "4i", 0.273, 0, 0.7126], ["As", "8j", 0.2206, 0.3499, 0.7126]]}}, "values": {"formation_energy_eV_per_atom": -1.394, "energy_above_hull_meV_per_atom": 49, "cohesive_energy_eV_per_atom": 4.62, "band_gap_eV": 0.65, "gap_is_direct": true, "least_direct_gap_eV": 0.65, "density_g_per_cm3": 6.58, "volume_Å3_per_atom": 32.65, "magnetic_order": "none", "formation_energy_with_spin_orbit_eV_per_atom": -1.416, "band_gap_with_spin_orbit_eV": 0.54, "least_direct_gap_with_spin_orbit_eV": 0.58, "dimensions_of_bonding": 3, "is_polar": false, "nearest_neighbours_Å": {"U–As": 2.82, "Ac–As": 3.17, "Ba–As": 3.27}, "neighbours": {"Ba1": "6 As (4 at 3.27 and 2 at 3.58 Å) [BaAs₆ octahedron, angles 76 to 104°]", "Ba2": "6 As (2 at 3.28, 2 at 3.30 and 2 at 3.53 Å) [BaAs₆ octahedron, angles 75 to 99°]", "Ac": "6 As at 3.17 Å [AcAs₆ octahedron, angles 77 to 97°]", "U": "6 As at 2.82 Å [UAs₆ octahedron]", "As1": "1 U at 2.82 Å, 2 Ac at 3.17 Å and 3 Ba (2 at 3.30 and 1 at 3.58 Å)", "As2": "1 U at 2.82 Å, 2 Ac at 3.17 Å and 3 Ba (1 at 3.27, 1 at 3.28 and 1 at 3.53 Å)"}, "lowest_mixture_of_other_formulas": [{"formula": "AcAs", "space_group": "Fm-3m", "share_of_atoms": 0.333, "formation_energy_eV_per_atom": -1.778, "structure_is_by_analogy": true}, {"formula": "BaUAs2", "space_group": "R-3m", "share_of_atoms": 0.333, "formation_energy_eV_per_atom": -1.247, "structure_is_from": "Alexandria"}, {"formula": "Ba5As4", "space_group": "Cmce", "share_of_atoms": 0.188, "formation_energy_eV_per_atom": -1.375, "structure_is_by_analogy": true}, {"formula": "Ba3As4", "space_group": "Fdd2", "share_of_atoms": 0.146, "formation_energy_eV_per_atom": -1.213, "structure_is_by_analogy": true}], "energy_above_that_mixture_meV_per_atom": 49}, "notes_on_the_results": {"notes": ["With a gap as narrow as this crystal's, r²SCAN+rVV10 can put the wrong valley lowest, as it does in Ge.", "Through its 6 As, each Ba shares edges with 6 Ba, 4 Ac and 2 U, and corners with 4 Ac and 2 U. Through its 6 As, Ac shares edges with 6 Ba, 3 Ac and 3 U, and corners with 6 Ba. Through its 6 As, U shares edges with 6 Ba and 6 Ac, and corners with 6 Ba.", "No moments survive from a start with parallel spins.", "The band gap is direct, at a point near k = (0.14, 1, 0.36). The conduction bands are as low at a point near k = (0.67, 0, −0.33), to within 0.01 eV. Here k is in the reciprocal axes of the conventional cell.", "Spin–orbit coupling changes the gap by at most a third, and on average narrows the direct gaps by under a third of the least one, so the bands are taken not to be inverted by it.", "At its size, the gap in r²SCAN+rVV10 is typically 20 to 40% too narrow, by our tests, and can be under half the real one."]}, "run_times": {"relaxation_and_ground_state": ["The learned potential PET-OMat, first guess at the structure, which DFT may not use (12 atoms): 11 s on 4 vCPUs (Intel Xeon).", "r²SCAN+rVV10 single point, 2 runs (12 atoms): 77 s (32 k-points) and 5.0 min (3×3×3 k-mesh, spin-polarised) on 4 vCPUs (Intel Xeon).", "r²SCAN+rVV10 single point, 2 runs (12 atoms): 39 s (96 k-points) and 49 s (128 k-points) on 16 vCPUs (Intel Xeon).", "r²SCAN+rVV10 relaxation (12 atoms, 60 k-points, 4 steps): 99 s on 16 vCPUs (Intel Xeon).", "r²SCAN+rVV10 single point with band energies, 3 runs (12 atoms, 63 k-points): from 38 s (bands at 20 k-points) to 71 s (bands at 115 k-points) on 16 vCPUs (Intel Xeon), summing to 2.6 min.", "r²SCAN+rVV10+SOC single point with band energies, 2 runs (12 atoms, 32 k-points): 3.0 min (bands at 13 k-points) and 41 min (with a search for the band edges over many further k-points) on 16 vCPUs (Intel Xeon).", "Together these used 14 vCPU-hours."]}}